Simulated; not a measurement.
{"formula": "Y3Pd2Cu4", "space_group": "C2/m", "property": "optical response and colour of a metal", "method": {"name": "r²SCAN", "program": "dft", "known_error": "In our tests on 21 metals, its reflectance near 633 nm missed the measured one by 4 percentage points in the median, but by 19 to 28 in copper, TiN and AuAl₂, and in an earlier test by 38 in VN."}, "notes": ["The spectrum is that of independent particles, without local fields or spin–orbit coupling. The free electrons' damping isn't calculated, but taken as 0.1 eV. The transitions between bands are smeared by 0.1 eV, and their lifetimes, which would smooth peaks and dips, are left out.", "A reflectance is a flat surface's at normal incidence, and the colour is that of its mirror reflection in daylight. They and ε are means over polarisations. The film is free-standing and has that mean ε, and the sunlight is AM1.5G. The sphere is far smaller than the wavelength, and a value for a range is a mean over photon energy. The dip is the lowest clear local minimum from 390 to 750 nm, and its place is only rough.", "r²SCAN puts the filled d bands of Cu too high, so any transitions from them begin too low, in a true metal by some tenths of an eV.", "The lowest plasmon is taken as the first energy at which ε₁ rises through zero with an ε₂ under 2, or under 5 if that zero is sharp. The strongest peak of energy loss can lie far higher. Over 8 eV ε₁ often grazes zero, so the plasmon can be many eV wide, and another zero could have counted. Its energy hasn't been tested against measurement."], "structure": {"cell": {"a": 10.382, "b": 4.215, "c": 8.294, "beta": 110.84}, "sites": [["Y", "2a", 0, 0, 0], ["Y", "4i", 0.3312, 0, 0.3365], ["Pd", "4i", 0.3895, 0, 0.7286], ["Cu", "4i", 0.05, 0, 0.392], ["Cu", "4i", 0.2755, 0, 0.9517]], "relaxed_in": "r²SCAN", "starting_structure": "a calculated one from the Alexandria database"}, "values": {"unscreened_plasma_energy_of_free_electrons_eV": 4.61, "least_unscreened_plasma_energy_over_polarisations_eV": 3.8, "polarisation_of_plasmon_and_onset": "in the direction in which the crystal conducts best", "lowest_plasmon_eV": 11.72, "interband_onset_eV": null, "reflectance_percent": {"450 nm": 48, "550 nm": 48, "633 nm": 58, "650 nm": 62}, "permittivity_at_633_nm": {"ε1": -5.6, "ε2": 9.5}, "dip_in_reflectance": {"wavelength_nm": 570, "reflectance_percent": 46}, "interband_ε2": {"0.5 eV": 47, "0.75 eV": 46, "1 eV": 42, "1.25 eV": 26, "1.5 eV": 18, "2 eV": 9.1, "3 eV": 12, "5 eV": 5.2}, "plasmonic_quality_−ε1/ε2_at_633_nm": 0.58, "colour_CIELAB": {"L*": 75, "a*": 4, "b*": 0, "C*": 4}, "sunlight_absorbed_by_an_opaque_piece_percent": 36, "daylight_through_a_10_nm_film_percent": 36, "width_of_hyperbolic_range_eV": 0.0, "absorption_of_a_small_sphere_in_water_um2_per_um3": {"400 to 700 nm": 22, "700 to 1350 nm": 4.7}, "mean_interband_ε2_from_800_to_2500_nm": 35}, "ground_state": {"method": "r²SCAN", "program": "dft", "energy_above_hull_meV_per_atom": 59, "magnetic_order": "none"}, "notes_on_the_results": {"notes": ["The free electrons' plasma energy is 4.61 eV (5.1 along b, 4.8 at 25° from c and 3.8 at 45° from a). The plasmon is given for light polarised in the direction in which the crystal conducts best. That polarisation's ε₁ first rises through zero at 7.23 eV, but with an ε₂ of 2.8 that is too damped to count as a plasmon. With such a loss a zero counts only if its width is under a fifth of its energy, and this one's width is 2.66 eV. The lowest zero that is sharp, or has little loss, is the plasmon at 11.72 eV.", "Up to 8 eV, the mean ε₂ of the transitions between bands has a local peak of 12 at 2.4 eV. For light polarised in the direction in which the crystal conducts best, the ε₂ of the transitions between bands is already over 1 at 0.3 eV, the lowest energy that is looked at, so no onset is given. A clear window, in which it stays under 1 just above the plasmon, is looked for only where the plasmon lies under 5 eV.", "At 633 nm, depending on the polarisation, the reflectance runs from 56 to 61%, a contrast of 6 points by the unrounded values.", "Between 0.5 and 5 eV, a small sphere of it in water absorbs with its most prominent peak at 2.01 eV, where its cross-section for each volume is 24 μm² per μm³ and ε is −3.0 + 7.3i for the polarisation that absorbs most. By 5 eV that cross-section has risen further, to 87. The sphere's plasmon needs ε₁ near −3.5 and a small ε₂.", "From 2.70 eV to 2.95 eV, ε₁ is negative for one polarisation and positive for another, and that is the widest of several such stretches. But to count as hyperbolic it has to be larger in size than ε₂ in both, and no such range is 0.05 eV wide. Within that stretch it comes nearest at 2.88 eV, where ε is −3.4 + 12i along b and 0.20 + 12i at 40° from a."]}, "run_times": {"this_property": ["r²SCAN single point with independent-particle optics (9 atoms, 400 k-points, 200-point k-mesh for the optics, 149 bands, k·p interpolation between the k-points): 62 s on 16 vCPUs (AMD EPYC)."]}}